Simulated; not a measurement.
{"formula": "Sn4As3S", "space_group": "Amm2", "property": "relaxed structure and formation energy", "method": {"name": "r²SCAN", "program": "dft", "known_error": "On compounds other than oxides and halides in our tests, it missed measured formation enthalpies by 0.06 eV per atom and volumes by 1.6% on average. Its competing phases and elements may have used any of our builds. Put on one zero, their energies agreed within 0.13 meV per atom in nine of ten, but about one magnetic run in fifty ended in another state."}, "notes": ["A learned potential took the relaxation's first steps, and DFT finished it. No distortion of lower symmetry was looked for, except any that an order of spins or orbitals brings, so the crystal may be unstable against one.", "The values with spin–orbit coupling rest on a further run, with no atom moved. All the others leave it out.", "The hull is built from a list of measured and predicted phases of these elements, in the same method. Most of those were relaxed by a learned potential and then loosely by DFT, which in a few left the potential's cell as it was.", "The states at the Fermi level are averaged over about 0.1 eV.", "A label such as Sn1 counts that element's sites, in the structure's order.", "Our list of phases has no other structure of this formula, so none was compared."], "values": {"formation_energy_eV_per_atom": -0.116, "energy_above_hull_meV_per_atom": 64, "cohesive_energy_eV_per_atom": 3.19, "band_gap_eV": 0.0, "states_at_fermi_level_per_eV_per_atom": 0.37, "unenhanced_sommerfeld_coefficient_mJ_per_K2_per_mol_of_atoms": 0.86, "density_g_per_cm3": 6.31, "volume_Å3_per_atom": 24.05, "magnetic_order": "none", "formation_energy_with_spin_orbit_eV_per_atom": -0.11, "band_gap_with_spin_orbit_eV": 0.0, "states_at_fermi_level_with_spin_orbit_per_eV_per_atom": 0.37, "dimensions_of_bonding": 3, "is_polar": true, "nearest_neighbours_Å": {"Sn–S": 2.67, "Sn–As": 2.71}, "neighbours": {"Sn1": "5 As (1 at 2.71 and 4 at 2.86 Å) and 1 S at 3.28 Å [SnAs₅ square pyramid]", "Sn2": "1 S at 2.67 Å and 5 As (4 at 2.88 and 1 at 3.06 Å) [SnSAs₅ octahedron]", "Sn3": "4 As (3 at 2.85 and 1 at 3.01 Å) and 2 S at 2.89 Å [SnAs₄S₂ octahedron, angles 86 to 93°]", "As1": "6 Sn (1 at 2.71, 4 at 2.85 and 1 at 3.06 Å)", "As2": "6 Sn at 2.85 to 3.01 Å", "S": "6 Sn (1 at 2.67, 4 at 2.89 and 1 at 3.28 Å)"}, "shortest_distances_of_other_pairs_Å": {"Sn–Sn": 3.98}, "lowest_mixture_of_other_formulas": [{"formula": "SnAs", "space_group": "C2/m", "share_of_atoms": 0.75, "formation_energy_eV_per_atom": -0.077, "structure_is_by_analogy": true}, {"formula": "SnS", "space_group": "Pnma", "share_of_atoms": 0.25, "formation_energy_eV_per_atom": -0.488, "structure_is_from": "the Materials Project"}], "energy_above_that_mixture_meV_per_atom": 64}, "structure": {"cell": {"a": 4.05, "b": 8.107, "c": 11.722}, "sites": [["Sn", "2a", 0, 0, 0], ["Sn", "2a", 0, 0, 0.4919], ["Sn", "4e", 0.5, 0.2471, 0.2372], ["As", "2a", 0, 0, 0.231], ["As", "4e", 0.5, 0.2481, 0.9806], ["S", "2a", 0, 0, 0.7201]], "relaxed_in": "r²SCAN", "before_relaxation": {"source": "a calculated one from the Alexandria database", "space_group": "Amm2", "cell": {"a": 4.107, "b": 8.144, "c": 11.766}, "sites": [["Sn", "2a", 0, 0, 0], ["Sn", "2a", 0, 0, 0.4917], ["Sn", "4e", 0.5, 0.2479, 0.2345], ["As", "2a", 0, 0, 0.233], ["As", "4e", 0.5, 0.2482, 0.981], ["S", "2a", 0, 0, 0.722]]}}, "notes_on_the_results": {"notes": ["Through their 5 As and 1 S, Sn1 and Sn2 each share edges with 12 Sn, and corners with 6 Sn (Sn–As/S–Sn 173 to 180°). Through its 4 As and 2 S, Sn3 shares edges with 12 Sn, and corners with 6 Sn (Sn–As/S–Sn 172 to 179°).", "The formation energy is relative to grey Sn, black As (not its usual form) and orthorhombic S₈.", "No moments survive from a start with parallel spins."]}, "run_times": {"relaxation_and_ground_state": ["The learned potential PET-MAD, first guess at the structure, which DFT may not use (8 atoms): 13 s on 4 vCPUs (Intel Xeon).", "r²SCAN single point, 4 runs (8 atoms): from 10 s (180 k-points, light settings) to 25 s (432 k-points) on 4 vCPUs (Intel Xeon), summing to 64 s.", "r²SCAN relaxation, 2 runs (8 atoms): 8 s (224 k-points, 6 steps) and 11 s (432 k-points, 5 steps) on 16 vCPUs (AMD EPYC).", "r²SCAN single point with band energies (8 atoms, 240 k-points, bands at 185 k-points): 13 s on 16 vCPUs (AMD EPYC).", "r²SCAN single point with density of states (8 atoms, 96 k-points, 768-point k-mesh for the density of states): 83 s on 4 vCPUs (Intel Xeon).", "r²SCAN+SOC single point with density of states (8 atoms, 96 k-points, 768-point k-mesh for the density of states): 28 s on 16 vCPUs (AMD EPYC).", "Together these used 27 vCPU-minutes."]}}